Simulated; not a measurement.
{"property": "capture of carriers at a defect's level", "host": "SiGe, ordered as zinc blende (the real alloy is random)", "formula": "SiGe", "space_group": "F-43m", "defect": "an interstitial H next to an interstitial O", "symbol": "H_i–O_i", "level": "(+1/0)", "method": "Every value is calculated by DFT, and not measured, in our plane-wave PAW DFT code. Each is under its method's name: the screened hybrid HSE06; DD-r²SCAN, which is r²SCAN with a share of 1/ε∞ = 0.081 of unscreened exact exchange; the middle-range hybrid HISS; or plain r²SCAN, whose gap is too narrow. The cell has 216 sites, on r²SCAN's lattice, with a shifted 2×2×2 k-mesh and smooth cutoffs centred on 510 eV (HSE06 and HISS) and 540 eV (DD-r²SCAN and r²SCAN). The defect's runs and the band edges take large frozen cores for Ge. Each charge's start came from a search of many sites, shapes and spins in r²SCAN and HSE06, on an earlier build. HSE06 relaxed those starts. To find two states that a downhill path joins, one charge's structure is then given the other charge and relaxed. Each method relaxed both states at those spins, and followed each along the line through the minima, with closed shells kept unpolarised. Lower electronic states were searched for at both minima's structures, and not at the other points. The points take a looser SCF tolerance than the default, which moved a test's energy by under 0.2 meV. Where the carrier leaves its orbital on the defect, the difference of the two curves is extended as a straight line. Levels have Kumagai and Oba's correction (Phys. Rev. B 89, 195205), and count from that method's own band edges. Cross-sections follow Alkauskas, Yan and Van de Walle (Phys. Rev. B 90, 075202), on each method's anharmonic curves. All take HSE06's electron–phonon coupling with the bands within 26 meV of the edge, uncorrected for the cell's charge, and a point charge's Sommerfeld factor at HSE06's harmonic mean mass. That analysis is by our own code. There is no spin–orbit coupling, dispersion term, vibrational entropy or narrowing of the gap by vibrations.", "lab_check": {"result": "This kind missed most of the marks that were set before it was compared with measurements. Only its levels passed. The figures are HSE06's, mostly for Si, Ge and GaN, and no gate oxide or silicon nitride was checked.", "levels": "Passed in HSE06 and DD-r²SCAN, and missed in the other two. 55 of 57 were found, and missed by 0.13 eV on average (10% of the gap), and by up to 0.67. DD-r²SCAN's missed by 0.13, HISS's by 0.18 and r²SCAN's by 0.28. Differences within a host missed by 0.14 eV, which is 90% of their mean size, though those over 0.2 eV had the right sign in 93% of pairs. The only three in oxides (Ga₂O₃ and ZnO) were all about 0.4 eV too shallow (34 to 71% of their depth). HSE06's gaps of GaN and AlN are 8% too narrow, and the other hybrids' 5 to 16% too wide. Oxides' gaps may be further off.", "relaxation_energies": "Missed. 20 were too large by 0.17 eV on average (53% of the measured mean), as an offset and not a factor, and the other hybrids' were larger still. In GaN about 0.07 eV of that comes from how the measured ones are defined. Changes within a host were good to 28%, and those over 0.1 eV had the right sign in 96% of pairs. Ten phonon energies were 37% too low, largely as they leave out the ions beyond the cell.", "light": "Missed. All 16 energies were too low, by 0.45 eV on average (17%; DD-r²SCAN's missed by 12% and HISS's by 11%) and by up to 1.3 in ZnO, though changes over 0.2 eV within a host all had the right sign. Ten widths in GaN were within 11% on average, but their order was unreliable.", "cross_sections": "Missed badly. 30 of 44 got a value. The 16 that release under three times their relaxation energy were off by a median factor of 10, and by up to 10⁵. The other 14 were off by a median factor of about 6,000, and by up to 10¹⁰ or more, nearly all too low, as were all 7 at attractive centres.", "barriers": "Missed. The cross-sections' own had a value for only 11, which missed by 0.02 eV on average, or as much as their size. Of the 16 classical barriers on the curves, 8 were under 0.1 eV, and the rest were 0.12 to 2.3 eV. So a high barrier or a small cross-section here doesn't show that the real capture is slow."}, "known_error": "A random sample, of 69 levels of 25 defects, was repeated in HSE06 in a cell about twice as large, at one k-point. In gaps over 2 eV the levels moved by 0.3% of the gap on average, the relaxation energies by 1.5% of their mean and the barriers by 5% of theirs. In narrower gaps those were 1.3%, 7% and 27%, the last mostly in a few cases. Cross-sections typically moved under twofold, but at worst by over 10⁵ (in Ge). By the later, fuller set of those repeats, about one in nine distances between the minima, and one in seven Huang–Rhys factors, moved by 10% or more. Searching 26 crossings in all coordinates changed their barriers by about 20% of their mean, and lowered 5 by over 0.1 eV. In a small cell, VASP's HSE06 repeated 172 sums of the two relaxation energies to 0.3% of their mean in the wider gaps, and to 0.5% in the narrower. In one more it ended in another electronic state, and was 55% higher. A barrier that rests on an extended curve is rough. Searching 61 defects again, with three times the random moves, found a lower state at 7 of their 183 stable charges (4%).", "definitions": "Q is the mass-weighted distance along the straight line from the higher charge's minimum (x = 0) to the lower's (x = 1). A charge's relaxation energy is its energy at the other's structure above its own minimum. Its phonon energy is from the cell's curvature along Q about that minimum, and its Huang–Rhys factor counts the phonons in its relaxation. A barrier on the curves is the least classical energy at which the two states meet, with the carrier at its band's edge. Tunnelling or a crossing off the line can make a real activation energy far lower, and a repulsive centre's field adds to it. Marcus's is (released − λ)²/4λ, for the mean relaxation energy λ, where the two are within twofold. A capture is inverted if it releases more than the final charge's relaxation energy. Light's energies are vertical ones, between the level and that band's edge. They're given where they lie in the gap and both charges keep the carrier on the defect, and don't show that it glows. A width is at half height, for a Gaussian. It takes one vibration along the line for all those in the cell, and so is narrower than they would give wherever soft and stiff ones both take part. A cross-section is for direct capture by many phonons alone, into one final structure, and is the coefficient over √(3kT/m), with the density-of-states mass. It leaves out capture through excited or hydrogen-like states, other vibrations, Auger capture and light, so a real one can be far larger. The carrier is taken to be in its band, though many oxides trap holes by themselves. A host's atom between the sites, with an empty site beside it, has sometimes just swung aside by about 1 Å, with its bonds whole. A small v is a vacancy.", "notes_with_values_in_HSE06_unless_they_name_another_method": ["Some of these results are doubtful; see the notes after them."], "band_gap_eV": {"HSE06": 1.09, "DD-r²SCAN": 1.1, "HISS": 1.35, "r²SCAN": 0.77}, "level_above_valence_band_eV": {"HSE06": 0.35, "DD-r²SCAN": 0.68, "HISS": 0.95, "r²SCAN": 0.5}, "distance_between_the_minima_u½Å": {"HSE06": 4.78, "DD-r²SCAN": 7.25, "HISS": 7.13, "r²SCAN": 7.32}, "longest_move_of_an_atom_Å": {"HSE06": 0.46, "DD-r²SCAN": 1.08, "HISS": 1.13, "r²SCAN": 1.05}, "states": [{"charge": 1, "net_spin_μB": 0, "structure_in_HSE06": "One H lies between the sites, with 1 Si at 1.50 Å. One O lies between the sites, with 1 Si at 1.68 Å and 2 Ge at 2.03 to 2.10 Å. Those two atoms are 2.50 Å apart.", "relaxation_is_a_rough_one_from_an_extended_curve_in": "r²SCAN", "relaxation_energy_eV": {"HSE06": 0.36, "DD-r²SCAN": 0.75, "HISS": 0.88, "r²SCAN": 0.67}, "phonon_energy_meV": {"HSE06": 19, "DD-r²SCAN": 39, "HISS": 44, "r²SCAN": 37}, "Huang_Rhys_factor": {"HSE06": 19.0, "DD-r²SCAN": 19.0, "HISS": 20.0, "r²SCAN": 18.0}}, {"charge": 0, "net_spin_μB": 1, "structure_in_HSE06": "One H lies between the sites, with 1 Si at 1.52 Å. One O lies between the sites, with 1 Si at 1.63 Å and 1 Ge at 1.84 Å. Those two atoms are 2.46 Å apart. Of the host's other atoms, these have drawn apart: Ge–Si from 2.40 to 3.14 Å.", "relaxation_energy_eV": {"HSE06": 0.48, "DD-r²SCAN": 0.21, "HISS": 0.25, "r²SCAN": 0.16}, "phonon_energy_meV": {"HSE06": 19, "DD-r²SCAN": 43, "HISS": 49, "r²SCAN": 41}, "Huang_Rhys_factor": {"HSE06": 26.0, "DD-r²SCAN": 4.8, "HISS": 5.2, "r²SCAN": 4.0}}], "electron_capture": {"reaction": "H_i–O_i(+1) + e⁻ → H_i–O_i(0)", "centre": "attractive", "energy_released_eV": {"HSE06": 0.74, "DD-r²SCAN": 0.42, "HISS": 0.4, "r²SCAN": 0.28}, "barrier_rests_on_an_extended_curve_in": "HISS and r²SCAN", "barrier_on_the_curves_eV": {"HSE06": "not found, as the level stops moving", "DD-r²SCAN": "not found, as the level stops moving", "HISS": "0.5 to 0.9, by where the extension begins", "r²SCAN": "0.3 to 0.8, by where the extension begins"}, "Marcus's_barrier_eV": {"HSE06": 0.06}, "emitted_light_eV": {"HSE06": 0.26, "DD-r²SCAN": 0.21, "HISS": 0.15, "r²SCAN": 0.11}, "its_width_at_0_K_eV": {"HSE06": 0.08, "DD-r²SCAN": 0.04, "HISS": 0.04, "r²SCAN": 0.03}, "absorbed_light_that_frees_the_carrier_eV": {"HISS": 1.28}, "no_cross_section": "The curves give none."}, "hole_capture": {"reaction": "H_i–O_i(0) + h⁺ → H_i–O_i(+1)", "centre": "neutral", "energy_released_eV": {"HSE06": 0.35, "DD-r²SCAN": 0.68, "HISS": 0.95, "r²SCAN": 0.5}, "barrier_on_the_curves_eV": {"HSE06": 0.0, "DD-r²SCAN": 0.05, "HISS": 0.08, "r²SCAN": 0.24}, "Marcus's_barrier_eV": {"HSE06": 0.0}, "emitted_light_eV": {"HISS": 0.08}, "absorbed_light_that_frees_the_carrier_eV": {"HSE06": 0.83, "DD-r²SCAN": 0.89, "HISS": 1.21, "r²SCAN": 0.66}, "direct_multiphonon_cross_section_at_300_K_cm²": {"HSE06": 7e-14}, "in_HSE06": {"coupling_eV_per_u½Å": 0.015, "coupling_taken_at": "H_i–O_i(+1)", "Sommerfeld_factor_at_300_K": 1.0, "coefficient_at_300_K_cm³_per_s": 1.2e-06, "cross_section_cm²": {"150 K": 1.3e-13, "450 K": 4.7e-14}, "its_activation_energy_near_300_K_eV": -0.03}}, "agreement_between_methods": {"the_level_lies": {"in the gap's lower half": "HSE06", "in the gap's upper half": "DD-r²SCAN, HISS and r²SCAN"}, "the_electron's_capture_is": {"inverted": "HSE06, DD-r²SCAN, HISS and r²SCAN"}, "the_hole's_capture_is": {"not inverted": "HSE06, DD-r²SCAN and r²SCAN", "inverted": "HISS"}, "range_of_λ_among_the_hybrids_as_percent_of_its_mean": 29}, "atoms_in_HSE06": {"orbital_that_takes_the_carrier": "By Löwdin's projections at x = 0.5 and one k-point, which can make like atoms differ, it has 40% on Ge1 (mostly p), 7% on Ge2 (mostly p), 6% on O1 (mostly s) and 5% on Ge7 (mostly p), and 11% on the half of the atoms that is furthest from the defect.", "bonds_and_near_distances_that_change_most_Å_from_+1_to_0": ["Ge1–O1 2.031 → 2.622", "Ge2–O1 2.097 → 1.836", "Ge1–Si5 2.487 → 2.378", "Si5–Ge7 2.463 → 2.401", "Ge2–Si2 2.462 → 2.408", "Si1–O1 1.675 → 1.629"], "columns": "atom | place at x = 0, in Å from the defect's middle | move to x = 1, in Å | moments at x = 0 and 1, in μB", "nearest_atoms": ["H1 | 0.92 0.59 0.59 | 0.18 0.06 0.06 | 0.00 0.00", "O1 | -0.92 -0.59 -0.59 | -0.05 0.32 0.32 | 0.00 0.04", "Si1 | 0.74 -0.46 -0.46 | -0.10 0.09 0.09 | 0.00 0.06", "Ge1 | -1.51 -1.97 -1.97 | 0.20 -0.14 -0.14 | 0.00 0.41", "Ge2 | -1.64 0.80 0.80 | -0.01 0.14 0.14 | 0.00 0.02", "Si2 | 0.04 2.07 2.07 | 0.04 0.05 0.05 | 0.00 0.01", "Si3 | 2.93 2.15 -0.68 | -0.02 0.00 -0.01 | 0.00 0.01", "Si4 | 2.93 -0.68 2.15 | -0.02 -0.01 0.00 | 0.00 0.01", "Ge3 | 1.68 0.79 -2.21 | -0.06 -0.02 0.03 | 0.00 0.01", "Ge4 | 1.68 -2.21 0.79 | -0.06 0.03 -0.02 | 0.00 0.01", "Ge5 | 1.47 3.47 0.71 | 0.02 0.02 0.01 | 0.00 0.00", "Ge6 | 1.47 0.70 3.47 | 0.02 0.01 0.02 | 0.00 0.00", "Si5 | 0.13 -3.30 -3.30 | 0.00 -0.16 -0.16 | 0.00 0.07", "Ge7 | -1.28 -4.73 -4.73 | 0.00 -0.10 -0.10 | 0.00 0.05"]}, "curves_in_HSE06": {"columns": "x | Q in u½Å | the cell's energy in eV above its own minimum, of H_i–O_i(+1) | of H_i–O_i(0). Brackets mark a point that the curve leaves out, as one charge's electrons are changing their state there or before it, and a dash one that wasn't obtained.", "points": ["-1.03 | -4.95 | 2.642 | (2.936)", "-0.83 | -3.96 | 1.442 | (1.822)", "-0.60 | -2.87 | 0.621 | 1.086", "-0.48 | -2.28 | 0.349 | 0.851", "0.00 | 0.00 | 0.000 | 0.482", "0.25 | 1.20 | 0.044 | 0.346", "0.50 | 2.39 | 0.136 | 0.185", "0.75 | 3.59 | 0.240 | 0.054", "1.00 | 4.78 | 0.363 | 0.000", "1.42 | 6.78 | 0.727 | 0.205", "1.70 | 8.11 | 1.207 | 0.639", "1.98 | 9.48 | (2.033) | 1.442", "2.26 | 10.79 | (3.252) | 2.650"]}, "host_crystal": {"primitive_cell_Å": ["2.7734 -2.7734 0.0000", "-2.7734 0.0000 -2.7734", "2.7734 2.7734 0.0000"], "supercell_matrix": [[3, 6, 3], [3, 0, 3], [3, 0, -3]], "nearest_image_Å": 16.6, "means_over_directions_in_HSE06": {"optical_permittivity": 12.37, "static_permittivity": 12.4}, "masses_of_one_band_and_valley_in_HSE06": {"electron": {"density_of_states": 0.33, "harmonic_mean": 0.26}, "hole": {"density_of_states": 0.46, "harmonic_mean": 0.16}}}, "notes_on_the_results": {"notes_with_values_in_HSE06_unless_they_name_another_method": ["This H_i–O_i(+1) lies 0.53 eV above the lowest that was found at that charge, and so is metastable. The level between the two charges' lowest states is at 0.88 eV from the valence band's edge.", "H_i–O_i(0) is never the lowest charge (a negative U), by at least 0.21 eV: +1 and -1 are equal at 0.68 eV from the valence band's edge.", "In HSE06 and DD-r²SCAN the level stops moving along the line before it reaches the conduction band. An excited state, which an extended curve may follow, or other motions could still take it there, so this doesn't show that electrons are captured slowly.", "In HSE06 the carrier moves to other atoms on the way to the conduction band, and the curves follow it. Its first orbital might still reach the band.", "In DD-r²SCAN, HISS and r²SCAN an atom ended over 0.25 Å from its start, so the values are for another structure than HSE06's.", "In DD-r²SCAN and r²SCAN the carrier moves to other atoms on the way to the valence band, and the curves follow it. Its first orbital might give a lower barrier.", "In DD-r²SCAN, HISS and r²SCAN a curve has a hump between the minima, so the straight line is a poor path, and its barriers, phonon energies and cross-sections may be far off."]}, "run_times": ["HSE06 relaxation and search for lower electronic states in our DFT code, 4 runs (218 atoms): 50 to 82 s each on one H100.", "HSE06 in our DFT code: both charges' relaxations, the points of both curves, and the searches for lower electronic states (218 atoms): 635 s on one H100.", "HSE06 relaxation of the perfect supercell, and band edges in the primitive cell, in our DFT code (216 atoms): 23 s on one H200.", "HSE06 electron–phonon couplings with the band edges in our DFT code (218 atoms): 686 s on one H100.", "DD-r²SCAN in our DFT code: both charges' relaxations, the points of both curves, and the searches for lower electronic states (218 atoms): 1,246 s on one H100.", "DD-r²SCAN relaxation of the perfect supercell, and band edges in the primitive cell, in our DFT code (216 atoms): 26 s on one H100.", "HISS in our DFT code: both charges' relaxations, the points of both curves, and the searches for lower electronic states (218 atoms): 940 s on one H100.", "HISS relaxation of the perfect supercell, and band edges in the primitive cell, in our DFT code (216 atoms): 33 s on one H100.", "r²SCAN in our DFT code: both charges' relaxations, the points of both curves, and the searches for lower electronic states (218 atoms): 7,331 s on 32 vCPUs (AMD EPYC 9755).", "r²SCAN relaxation of the perfect supercell, and band edges in the primitive cell, in our DFT code (216 atoms): 223 s on 32 vCPUs (Intel Xeon)."]}